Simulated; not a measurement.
{"formula": "CoTc2O8", "space_group": "P-3m1", "property": "phonon spectrum", "method": {"name": "harmonic phonons by finite displacements in r²SCAN+U+rVV10", "program": "Our DFT code for the forces and phonopy 4.13 for the interpolation, with our own scripts for the force constants and sums", "known_error": "In our tests of r²SCAN, 11 of 136 crystals with a measured structure had an imaginary mode, and in 7 crystals whose lowest mode was at 20i to 73i cm⁻¹, VASP's lay within 9 cm⁻¹ of it."}, "notes": ["The force constants are from frozen waves at 4 distinct wavevectors, on a superlattice that is at least 11 Å across.", "The LO–TO splitting is from Born charges and ε∞ found by perturbation theory in our DFT code with PBEsol+U, on the crystal as relaxed in PBEsol+U, with a U of 3.32 eV on Co, so the longitudinal modes and the highest frequency are less sure than the rest.", "The optical frequencies at Γ are without the shift of the longitudinal modes.", "The zone's boundary is listed only where a wave doubles the cell.", "The dispersion's lines are in the reciprocal axes of the conventional cell, and run from Γ up to the wave that doubles the primitive cell. A point with * is interpolated, which is least sure for the lowest branches, and can make a real mode imaginary. At ζ = 0 the longitudinal modes have their shift for that direction.", "A negative frequency is an imaginary one.", "The remaining notes are on the crystal's structure and ground state.", "In our tests on oxides, the gap in r²SCAN with a U missed measured ones by 0.5 eV on average, and was about as often too wide as too narrow.", "r²SCAN+U+rVV10 can choose the wrong magnetic order, or give one to a crystal that really has none."], "caution": "Some of these results are doubtful; see the notes after them.", "structure": {"cell": {"a": 5.711, "c": 5.859}, "sites": [["Co", "1a", 0, 0, 0], ["Tc", "2d", "1/3", "2/3", 0.2927], ["O", "2d", "1/3", "2/3", 0.5813], ["O", "6i", 0.1692, 0.8308, 0.1964]], "relaxed_in": "r²SCAN+U+rVV10 (U = 2.3 eV on Co)", "starting_structure": "a guess, made by putting other elements into another crystal's structure, and relaxing or resizing it with learned potentials"}, "values": {"has_imaginary_modes": true, "most_imaginary_frequency_cm-1": -41, "most_imaginary_at": "Γ", "highest_frequency_cm-1": 1012, "optical_frequencies_at_gamma_cm-1": [-41, -41, 55, 123, 123, 125, 125, 144, 158, 215, 230, 230, 324, 324, 334, 334, 334, 351, 351, 353, 356, 356, 893, 893, 930, 930, 953, 962, 979, 979], "highest_longitudinal_frequency_at_gamma_cm-1": 1008, "frequencies_at_zone_boundary_cm-1": {"L": [-24, -8, 71, 81, 95, 109, 115, 119, 138, 150, 158, 164, 210, 232, 242, 296, 311, 325, 327, 338, 340, 348, 358, 359, 362, 892, 929, 931, 936, 958, 972, 979, 1004], "M": [-12, 50, 61, 88, 99, 101, 106, 110, 134, 144, 169, 179, 214, 234, 245, 300, 306, 318, 326, 327, 347, 350, 351, 371, 375, 890, 925, 931, 939, 956, 973, 975, 1009], "A": [16, 16, 42, 47, 47, 54, 117, 117, 126, 126, 130, 158, 231, 235, 235, 313, 313, 318, 318, 344, 347, 347, 353, 377, 377, 892, 892, 931, 931, 962, 975, 979, 1007]}, "dispersion_cm-1": {"(ζ, 0, 0)": {"ζ = 0": [-41, -41, 0, 0, 0, 55, 123, 123, 125, 126, 143, 158, 215, 230, 257, 324, 329, 334, 334, 334, 351, 351, 353, 356, 356, 893, 893, 930, 953, 962, 979, 979, 1002], "ζ = 1/4*": [-33, 32, 45, 62, 69, 77, 118, 118, 127, 142, 142, 169, 215, 232, 254, 314, 318, 323, 330, 336, 342, 344, 353, 369, 369, 892, 904, 931, 953, 958, 976, 977, 1006], "ζ = 1/2": [-12, 50, 61, 88, 99, 101, 106, 110, 134, 144, 169, 179, 214, 234, 245, 300, 306, 318, 326, 327, 347, 350, 351, 371, 375, 890, 925, 931, 939, 956, 973, 975, 1009]}, "(ζ, ζ, 0)": {"ζ = 0": [-41, -41, 0, 0, 0, 55, 123, 123, 125, 126, 143, 158, 215, 230, 257, 324, 329, 334, 334, 334, 351, 351, 353, 356, 356, 893, 893, 930, 953, 962, 979, 979, 1002], "ζ = 1/3*": [55, 67, 67, 92, 92, 97, 113, 113, 133, 139, 178, 178, 213, 236, 236, 302, 308, 308, 326, 329, 349, 349, 358, 358, 380, 913, 913, 927, 943, 943, 973, 973, 1012], "ζ = 1/2": [-12, 50, 61, 88, 99, 101, 106, 110, 134, 144, 169, 179, 214, 234, 245, 300, 306, 318, 326, 327, 347, 350, 351, 371, 375, 890, 925, 931, 939, 956, 973, 975, 1009]}, "(0, 0, ζ)": {"ζ = 0": [-41, -41, 0, 0, 0, 55, 123, 123, 125, 125, 143, 158, 230, 230, 230, 324, 324, 334, 334, 344, 351, 351, 353, 356, 356, 893, 893, 930, 930, 962, 975, 979, 1008], "ζ = 1/4*": [-28, -28, 26, 33, 33, 54, 120, 120, 125, 125, 137, 158, 230, 233, 233, 316, 316, 330, 330, 344, 344, 344, 353, 370, 370, 893, 893, 930, 930, 962, 975, 979, 1007], "ζ = 1/2": [16, 16, 42, 47, 47, 54, 117, 117, 126, 126, 130, 158, 231, 235, 235, 313, 313, 318, 318, 344, 347, 347, 353, 377, 377, 892, 892, 931, 931, 962, 975, 979, 1007]}}, "density_of_states": {"bin_width_cm-1": 100, "percent_of_modes": [16, 19, 10, 30, 0, 0, 0, 0, 3, 18, 3], "percent_imaginary": 1.9}, "mean_frequency_cm-1": null, "zero_point_energy_meV_per_atom": null, "vibrational_entropy_J_per_K_mol_atoms": null, "isochoric_heat_capacity_J_per_K_mol_atoms": null}, "ground_state": {"method": "r²SCAN+U+rVV10", "program": "our DFT code", "energy_above_hull_meV_per_atom": 0, "magnetic_order": "ferromagnetic", "kind_of_order_is_decided_in_this_method": false}, "notes_on_the_results": {"notes": ["Those differ slightly, which adds to the error of any difference between the runs, and can by itself fail a check.", "There are imaginary modes at 3 of the 4 wavevectors that were calculated. The lowest calculated mode is 41i cm⁻¹ at Γ. It has 87% of its kinetic energy on O and 13% on Tc. O moves furthest. So the crystal would distort at 0 K, unless zero-point motion prevents it. Heat can make such a structure stable, which harmonic phonons can't show.", "The sums over the modes don't count as values, since they need every mode to be real. With every imaginary mode, which is 1.9% of all, taken as a real one of the same size, the sums over the zone give a mean frequency of 390 cm⁻¹, a zero-point energy of 72.5 meV per atom, and at 298 K an entropy of 24.5 and a heat capacity of 18.3 J/(K·mol of atoms). The lowest gap in the spectrum runs from 179 to 209 cm⁻¹.", "The forces are those of its calculated ferromagnetic order at 0 K.", "The remaining notes are on the crystal's structure and ground state.", "The magnetic order is undecided, since the lowest states are too close to rank with confidence.", "The gap depends on the order: in r²SCAN+U+rVV10 and on the same k-points, another state, with opposed spins and no net moment, has a gap that is 0.06 eV wider."]}, "run_times": {"this_property": ["Our DFT code, r²SCAN+U+rVV10 single point (11 atoms, 144 k-points, spin-polarised): 38 s on 4 vCPUs (Intel Xeon).", "Our DFT code, r²SCAN+U+rVV10 single point, 37 runs (spin-polarised): from 16 s (11 atoms, 144 k-points) to 2.4 min (22 atoms, 72 k-points) on 16 vCPUs, summing to 34 min.", "Our DFT code, PBEsol+U single point (11 atoms, 4×4×4 k-mesh, spin-polarised): 9 s on 4 vCPUs (Intel Xeon).", "Our DFT code, PBEsol+U search for the lowest filling of the orbitals, 2 runs (11 atoms, 18 k-points, spin-polarised, light settings): 5 to 67 s each on 4 vCPUs (Intel Xeon).", "Our DFT code, PBEsol+U single point, 3 runs (11 atoms, spin-polarised): from 7 s to 13 s (both of those: 36 k-points, light settings) on 4 vCPUs (Intel Xeon), summing to 28 s.", "Our DFT code, PBEsol+U relaxation, 2 runs (11 atoms, 4×4×4 k-mesh, spin-polarised): 8 s (2 steps) and 18 s (9 steps) on 4 vCPUs (Intel Xeon).", "Our DFT code, PBEsol+U relaxation (11 atoms, 288 k-points, spin-polarised, 2 steps): 10 s on 16 vCPUs (Intel Xeon).", "Our DFT code, PBEsol+U single point with band energies (11 atoms, 288 k-points, bands at 79 k-points, spin-polarised): 10 s on 16 vCPUs (Intel Xeon).", "Our DFT code, PBEsol+U single point with band energies (11 atoms, 288 k-points, bands at 50 k-points, spin-polarised): 35 s on 4 vCPUs (Intel Xeon).", "Our DFT code, PBEsol+U DFPT permittivity and Born charges with their ground state (11 atoms, 5×5×5 k-mesh, further k-points of its own for the field's response, spin-polarised): 36 s on 16 vCPUs (Intel Xeon).", "phonopy, phonon spectrum and thermal properties from given force constants (11 atoms): 4 s on 4 vCPUs (AMD EPYC).", "phonopy, phonon density of states from given force constants (11 atoms): 2 s on 4 vCPUs (AMD EPYC).", "phonopy, phonon dispersion from given force constants (11 atoms): 2 s on 4 vCPUs (AMD EPYC).", "Together these used 9.4 vCPU-hours."]}}